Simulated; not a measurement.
{"formula": "YMg2CBi", "space_group": "P4/mmm", "property": "Bader charges", "method": {"name": "r²SCAN, with Bader's analysis of the density", "program": "our DFT code", "known_error": "In our tests on over 100 crystals, our DFT code's and VASP's mean charges of an element differed by 0.01 e in the median, and by about 0.3 e at most, in perchlorates, where our DFT code's match a calculation with all the electrons."}, "notes": ["A Bader charge is not an oxidation state: in a salt it's usually smaller, and in an alloy it also counts how the atoms share the space.", "Our own script averages the atoms' charges, and gives any maximum of the density on a bond between two like atoms of a non-metal or metalloid to those atoms.", "Electrons between the atoms, as in an electride, count as an atom's unless the density has a maximum there.", "The values leave out spin–orbit coupling."], "structure": {"cell": {"a": 4.497, "c": 4.989}, "sites": [["Y", "1a", 0, 0, 0], ["Mg", "2e", 0, 0.5, 0.5], ["C", "1b", 0, 0, 0.5], ["Bi", "1c", 0.5, 0.5, 0]], "relaxed_in": "r²SCAN", "starting_structure": "a calculated one from the Alexandria database"}, "values": {"mean_charges_e": {"Y": 1.73, "Mg": 1.6, "C": -2.86, "Bi": -2.07}, "mean_basin_volumes_Å3": {"Y": 15.4, "Mg": 6.7, "C": 25.9, "Bi": 46.2}}, "ground_state": {"method": "r²SCAN", "program": "our DFT code", "energy_above_hull_meV_per_atom": 30, "magnetic_order": "none"}, "run_times": {"this_property": ["Our DFT code, r²SCAN single point with Bader charges (5 atoms, 864 k-points): 14 s on 4 vCPUs (Intel Xeon)."]}}